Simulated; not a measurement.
{"formula": "Mg2NF", "space_group": "I4_1/amd", "property": "point defect", "of": {"defect": "O on N's site"}, "method": {"name": "HSE06 supercell at one k-point, with the atoms held where r²SCAN left them after a search in PBEsol, and corrected for its size", "program": "VASP 6.6.1, with our DFT code for the band gap and the permittivities, and pydefect 0.10.1 for the correction", "known_error": "Twenty donors' levels were 0.13 eV from measured ones on average, but the eight deeper than 0.1 eV were 0.3 off and the worst 1.2."}, "notes": ["Charges from +1 to −1 were calculated, in a supercell of 72 atoms whose images lie 10.1 Å apart. There, at one mean-value k-point, away from Γ, VASP relaxed eleven defect structures with PBEsol, and then, with r²SCAN, the best at each charge that the defect held. A relaxation stops, often at its first step in the second functional, once it is predicted to gain under 4 meV more in the first or 8 meV in the second, and that gain is counted. One that runs out of steps may have up to 50 meV left. The size correction (after Kumagai and Oba) uses a static permittivity of 9.0 to 12.5 by axis.", "Only the nearest neighbours are listed, so longer bonds may be left out.", "The remaining notes are on the crystal's structure and ground state.", "The gap in r²SCAN is typically 20 to 30% too narrow, by our tests."], "caution": "Some of these results are doubtful; see the notes after them.", "values": {"host_band_gap_eV": 3.6, "stable_charges": [1, 0], "transition_levels": [{"charges": "+1/0", "above_valence_band_eV": 3.56, "below_conduction_band_eV": 0.04, "kind": "shallow donor"}]}, "structure": {"origin_choice": 2, "cell": {"a": 4.173, "c": 10.054}, "sites": [["Mg", "8e", 0, 0.25, 0.0874], ["N", "4a", 0, 0.75, 0.125], ["F", "4b", 0, 0.25, 0.375]], "relaxed_in": "r²SCAN", "starting_structure": "a calculated one from the Materials Project"}, "ground_state": {"method": "r²SCAN", "program": "our DFT code", "energy_above_hull_meV_per_atom": 4, "magnetic_order": "none"}, "notes_on_the_results": {"notes": ["VASP then ran HSE06 on two of the defect's structures and on the perfect cell, with the atoms held. Those are the states that were stable in r²SCAN or might become so, and the hybrid hasn't tested any other charge. The valence-band top is the perfect cell's highest level, moved by r²SCAN's step from its k-point to the true top, and the gap of 3.6 eV is HSE06's by our DFT code.", "As the Fermi level rises through the gap, the defect's charge goes from +1 to 0. (+1/0) is shallow: no deeper state of its electron was found, and a hydrogen-like model with a calculated band mass of 0.31 free-electron masses binds it by roughly 0.042 eV. No negative state was found to be stable in the gap.", "Counting from the valence-band top, the study from r²SCAN's energies, in the same gap, has (+1/0) shallow, about 0.042 eV from the conduction-band bottom by a hydrogen-like model.", "At a charge of +1, it has 6 Mg at 2.16 to 2.20 Å, where N had 6 Mg at 2.13 Å.", "In HSE06 some of the charge is in a band at a charge of 0, so that state is left out.", "These further numbers aren't settled. A state at a charge of 0 isn't counted, since some of the charge is in a band. If it is counted, then by HSE06's own states, at +1 and 0, (+1/0) lies 0.32 eV inside the conduction band. The energy of so spread an electron depends on the cell. At its one k-point, the perfect crystal's lowest empty level lies 0.82 eV above the conduction-band bottom, and the electron gains up to 0.17 eV by exchange with itself.", "A shallow level's depth isn't the hybrid's own, since the model takes its mass and permittivity from the study in r²SCAN. HSE06 often makes so wide a gap too narrow, by a few tenths of an eV or, in the widest, by over 2 eV, so levels may lie further from one edge or both than is given, and one just inside the true gap may be missed."]}, "run_times": {"this_property": ["Our DFT code, r²SCAN single point (8 atoms, 128 k-points): 5 s on 4 vCPUs (AMD EPYC).", "Our DFT code, HSE06 single point with band energies (8 atoms, 147 k-points, bands at 2 k-points): 20 s on 16 vCPUs (AMD EPYC).", "Our DFT code, r²SCAN single point with band energies (8 atoms, 243 k-points, bands at 4 k-points): 4 s on 4 vCPUs (AMD EPYC).", "Our DFT code, r²SCAN DFPT Γ-point phonons, permittivity and Born charges with their ground state (8 atoms, 200 k-points, further k-points of its own for the field's response): 12 s on 16 vCPUs (AMD EPYC).", "pydefect, finite-size charge corrections, 11 runs: 2 to 3 s each on 4 vCPUs, summing to 25 s.", "Its runs, timed or not, include those on the perfect crystal, and the semilocal search for the defect's structures."]}}